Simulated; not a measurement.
{"title": "A matched pair for the selective deposition of HfO₂: HfCp(NMe₂)₃, with HCOOH as the inhibitor, on Cu(111) and on SiO₂", "precursor": "HfCp(NMe₂)₃ [(cyclopentadienyl)tris(dimethylamido)hafnium]", "inhibitor": "HCOOH [formic acid]", "co-reactant": "H₂O [water]", "series": ["Selective deposition: HfCp(NMe₂)₃ [(cyclopentadienyl)tris(dimethylamido)hafnium], after each inhibitor, on two surfaces. The first is bare Cu(111), and the second is amorphous SiO₂ with 4.1 OH per nm²"], "method": "Plane-wave PAW DFT, on periodic slabs. Learned potentials quenched any glass and proposed the poses and paths, and r²SCAN+rVV10 refined the lowest, so it gives the structures, bond lengths and charges. The other functionals' energies are single points on those structures, with hybrids only where the slab has a gap. A lower pose or path may exist, and only a few sorts of first reaction were searched. On a layer those were up to three sorts at what is left of the surface, and one attack on the inhibitor.", "known_errors": "Such calculations failed our test of whether they predict a measured selectivity. A kinetic rule, which we fixed beforehand, turned their energies into a call of growth on one surface, on the other, or with no selectivity. It was right for 22 of 50 published cases (44%), where always saying “no selectivity” is right for 25. Of the 25 selective cases it got 6 and had 3 backwards, and it called 9 of the other 25 selective. Where all the functionals agreed it was right for 19 of 38. On 24 further cases it got 11, as does that same guess. This tests the slabs, the energies and that rule together, and says nothing of any one energy's accuracy. The simpler comparisons of rates that are given here weren't tested themselves, and neither they nor the methods' agreement should be read as a forecast of whether or where a film grows. Each surface is one small, ideal patch, which is taken to stay as it is. A rate is that of the most reactive site that was found, however scarce, so a face with few such sites can seem as reactive as one with many. Steps, grain boundaries, dirt, later reactions, the precursor's decomposition in the gas and the growth of nuclei are left out, so a ratio of first steps' rates isn't a film's selectivity. This method's transition states missed our check against measurements: r²SCAN+rVV10 put 18 of 19, mostly of small molecules on silicon and metals, lower against the gas than experiments do, and was off by 0.38 eV on average (76% of their mean size, or 3.7 decades in a rate at 250 °C), and rev-vdW-DF2 by 0.30 eV (59%). A second check judged r²SCAN+rVV10's mean errors by pass marks that we fixed beforehand. Its measurements are mostly of small molecules, and its desorptions mostly of weakly bound ones, near 200 K. The 55 free-energy barriers to desorption from metals were 22% off, mostly too high, which passes, but is no better than guessing one value for all (rev-vdW-DF2 was 30% off, mostly too low, and misses). Without Au and Ag r²SCAN+rVV10's error is 32%, which would miss. The 31 on bare oxides and graphite were 18% off, which passes (rev-vdW-DF2 was 29% off, and misses). The 20 prefactors of desorption were 1.5 decades off, mostly too high, which only just passes, but is no better than guessing one value for all. The 16 free-energy barriers to a first reaction on metals were 26% off, mostly too low, which misses (rev-vdW-DF2 was 26% off, mostly too low, and misses). The 14 free-energy barriers to a layer's decomposition on metals were 51% off, mostly too high, which misses, and is no better than guessing one value for all (rev-vdW-DF2 was 50% off, and misses). The worst was four times too high, in a perfect layer that left its fragments no free site, and 3 more layers gave no value. The 10 chances that a precursor reacts at a collision were 4.2 decades off, too high in 8, which misses, and is no better than guessing one value for all (rev-vdW-DF2 was 4.0 decades off, too high in 8, and misses). About half of those references are our estimates from the dose that saturates a face, whereas the calculation is for its best site. The 12 chances that H₂ or CH₄ reacts at a collision with a metal were 1.6 decades off, too high in 12, which passes (rev-vdW-DF2 was 1.0 decades off, too high in 10, and passes). The 43 full layers' densities were 27% off, which misses. On metals the outcome was right for 42 of 43 molecules that react on heating, and 18 of 27 that leave whole, which misses. Another 5 of its slowest cases hadn't ended. No rate was checked for a precursor of Mo, Ru or Hf, on a native oxide, or for any precursor on a layer. The SiO₂ slab isn't in its lowest form. The values here count from the slab as it was prepared, unless they say otherwise.", "definitions": "Energies are electronic ones, in eV, with no zero-point term. A binding energy, a top and a reaction energy count from the surface and the molecule apart, and are negative where they lie lower. A reaction's top is its highest saddle, or what stands in for one, and its products may lie higher still. Its barrier is that top above the whole molecule's bound state, as it's given. No barrier was searched between that state and the gas or a path's start, so the desorption barrier is taken as the binding's size. A reaction's values are those of the site where its path was followed, and its product may lie lower at another. A table of the fastest reaction's rates takes each method's own fastest at each temperature. But on a layer each reaction's way in from the gas was followed too, and gives the top where it's the harder step. A layer's loss counts from the intact layer, with any co-reactant apart. It's that of one of the better-held molecules, so a weaker one may go sooner, and the last ones later. A method that has no value for it is given r²SCAN+rVV10's in the fates. Those and the uptakes are a freshly dosed layer's, before any co-reactant. A star marks what is bound to the surface, and ·H a molecule or ligand that has taken up a hydrogen.", "rates": {"about": "Rates are by transition-state theory, from each named method's energies on r²SCAN+rVV10's structures, with a value for each temperature. The spread is the range of the methods' logarithms. rev-vdW-DF2 and optB88-vdW are close kin, so their agreement shows little. Gases are ideal, with their translation, rigid rotation, symmetry number and spin. Calculated vibrations are r²SCAN+rVV10's harmonic ones, of the whole molecule and of the surface's light atoms that it engages. A small imaginary one counts as real, and any under 50 cm⁻¹ is raised to that. Estimated vibrations come from a rule of ours, which turns a gas's rigid motions into soft vibrations and is fitted to calculated ones, so their prefactors are only typical ones. On 919 calculated states, most of them outside that fit, it misses the free energy's thermal part by 12% on average (about 13-fold in a rate at 280 °C), and by far more with bulky ligands, so it's shifted to match a like calculated state where there is one. For a bulky precursor that is bonded or reacting on an insulator's layer, that shift instead comes from fits of ours to how tightly its structure is held, made on about 4,000 calculated states. With each face left out in turn, they miss those states' thermal part by 5% on average (about threefold in a rate at 250 °C). They're less sure in the most crowded states, and at a top that is no saddle. On a conductor's layer the same fits are used, and are less sure, since they were made on insulators. They're corrected there by half of their mean miss on the clean face, for that precursor or else for others. Every site is taken to cover 0.2 nm², to match the calculated one, to ignore its neighbours and to trap each molecule that strikes it while it's empty. Desorption follows from that by detailed balance. “At once” marks a constant over kT/h, about 10¹³ s⁻¹, where this theory fails and no spread is given. A reaction's rate is how fast an unreacted site is converted for good, if that were its only reaction. A product can fall back until its by-product leaves, or until a further step uses it up, which is assumed to take a second. Only the time that a site spends unreacted is counted, so a rate can exceed that step's. A layer's group that leaves as a molecule counts as lost only once it's in the gas. An H atom that splits off an arriving molecule on a metal is assumed not to return. The rate includes the wait for a molecule, so it can't exceed the collisions, and methods that all reach that limit may still differ on the barrier. Tunnelling, other conformers and a weakly bound molecule's free gliding are left out, so the spread isn't the whole error. These are single steps on an ideal face, and not rates of growth.", "celsius": [150, 250, 350], "pressures_Pa": {"precursor": 10, "inhibitor": 100, "co-reactant": 100}}, "surfaces": {"Cu(111)": {"is": "bare Cu(111)", "work_function_eV": {"r²SCAN+rVV10": 4.93}}, "SiO₂": {"is": "amorphous SiO₂ with 4.1 OH per nm²", "note": "This is one patch of 1.5 nm² of one glass, whose sites differ from each other and from other patches'. It has strained small rings, and hollows about 5 Å deep.", "slab's_band_edges_from_the_vacuum_eV": {"r²SCAN+rVV10": {"highest_filled": -8.15, "lowest_empty": -1.93}, "HSE06-D3(BJ)": {"highest_filled": -9.09, "lowest_empty": -1.75}}}}, "precursor_on_the_clean_surfaces": {"Cu(111)": {"cell": "0.88 nm², 64 atoms before the gas, 4×4 k-points and 510 eV", "doubts": ["Some of these results are doubtful; see the notes after them."], "whole_molecule": {"held_by": "3 bonds between its N and the face's Cu and 3 bonds between its Hf and the face's Cu", "shortest_distances_Å": {"its N to the face's Cu": 2.24, "its Hf to the face's Cu": 3.09}, "its_most_stretched_bond": "Hf–N, by 4%", "bader_charge_of_the_bound_molecule_e": 0.0, "binding_energy_eV": {"r²SCAN+rVV10": -1.37, "rev-vdW-DF2": -0.8, "optB88-vdW": -1.01, "spread": "0.57 eV (42%)"}, "vibrations": "calculated", "desorption": {"log10_prefactor_per_second_at_250_C": 21.4, "log10_rate_constant_per_second": {"r²SCAN+rVV10": [5.9, 8.9, 10.8], "rev-vdW-DF2": [12.6, "at once", "at once"], "optB88-vdW": [10.1, 12.3, "at once"], "spread": [6.7, null, null]}}}, "fastest_reaction_by_r²SCAN+rVV10_at_250_C": {"equation": "HfCp(NMe₂)₃ → C₁₁H₂₂HfN₃* + H*, by C–H scission", "doubts": ["Some of these results are doubtful; see the notes after them."], "sort": "scission of one of its C–H bonds", "lengths_at_its_top_Å": {"C–H, parting": 1.83}, "bader_charge_of_the_gas's_atoms_at_its_end_e": 0.03, "reaction_energy_eV": {"r²SCAN+rVV10": -0.87, "rev-vdW-DF2": -0.5, "optB88-vdW": -0.7, "spread": "0.37 eV (43%)"}, "vibrations": "calculated", "log10_prefactor_per_second_at_250_C": 15.0, "notes_on_the_results": {"doubts": ["By r²SCAN+rVV10 at 250 °C its H could return within a second, so its rate holds only if that H is carried off."]}}, "other_reactions": [{"equation": "HfCp(NMe₂)₃ → Hf(C₅H₅)(NMe₂)₂* + NMe₂*", "doubts": ["Some of these results are doubtful; see the notes after them."], "r²SCAN+rVV10": {"reaction_energy_eV": -1.3}, "notes_on_the_results": {"doubts": ["At 250 °C its product mostly falls back.", "On its path the molecule comes near its periodic image, so the values include that contact."]}}, {"equation": "HfCp(NMe₂)₃ → Hf(NMe₂)₃* + C₅H₅*", "doubts": ["Some of these results are doubtful; see the notes after them."], "r²SCAN+rVV10": {"reaction_energy_eV": -1.75}, "notes_on_the_results": {"doubts": ["Another proposed path, which might be lower, came to nothing in DFT.", "On its path the molecule comes near its periodic image, so the values include that contact.", "Its reaction energy is that of a lower form of the product, to which no way was calculated."]}}], "notes_on_the_results": {"doubts": ["The bound molecule comes within 2.3 Å of its periodic image, so its energy includes that contact."]}}, "SiO₂": {"doubts": ["Some of these results are doubtful; see the notes after them."], "whole_molecule": {"held_by": "1 hydrogen bond between its N and the face's H", "shortest_distances_Å": {"its N to the face's H": 1.6}, "its_most_stretched_bond": "Hf–N, by 5%", "bader_charge_of_the_bound_molecule_e": 0.15, "binding_energy_eV": {"r²SCAN+rVV10": -1.3, "rev-vdW-DF2": -1.15, "optB88-vdW": -1.51, "HSE06-D3(BJ)": -1.37, "ωB97M-V": -1.32, "spread": "0.36 eV (28%)"}, "vibrations": "calculated", "desorption": {"log10_prefactor_per_second_at_250_C": 20.6, "log10_rate_constant_per_second": {"r²SCAN+rVV10": [6.2, 9.0, 10.9], "rev-vdW-DF2": [8.0, 10.4, 12.0], "optB88-vdW": [3.7, 6.9, 9.1], "HSE06-D3(BJ)": [5.4, 8.3, 10.3], "ωB97M-V": [6.0, 8.8, 10.7], "spread": [4.3, 3.5, 2.9]}}}, "fastest_reaction_by_r²SCAN+rVV10_at_250_C": {"equation": "O–H* + HfCp(NMe₂)₃ → O–Hf(C₅H₅)(NMe₂)₂* + HNMe₂", "sort": "exchange of its NMe₂ with the face's O–H", "lengths_at_its_top_Å": {"O–H, parting": 1.85, "H–N, forming": 1.02, "Hf–O, forming": 2.92}, "reaction_energy_with_the_by_product_in_the_gas_eV": {"r²SCAN+rVV10": -1.74, "rev-vdW-DF2": -1.66, "optB88-vdW": -1.95, "HSE06-D3(BJ)": -1.9, "ωB97M-V": -1.85, "spread": "0.29 eV (17%)"}, "desorption_barrier_of_the_by_product_eV": {"r²SCAN+rVV10": 0.58, "rev-vdW-DF2": 0.46, "optB88-vdW": 0.57, "HSE06-D3(BJ)": 0.44, "ωB97M-V": 0.62, "spread": "0.18 eV (31%)"}, "vibrations": "calculated"}, "other_reactions": [{"equation": "O–H* + HfCp(NMe₂)₃ → O–Hf(NMe₂)₃* + CpH", "doubts": ["Some of these results are doubtful; see the notes after them."], "r²SCAN+rVV10": {"reaction_energy_with_the_by_product_in_the_gas_eV": -0.67}, "notes_on_the_results": {"doubts": ["Another proposed path, which might be lower, came to nothing in DFT."]}}], "notes_on_the_results": {"doubts": ["One of its paths starts from a minimum at about -1.8 eV in r²SCAN+rVV10, which lies below the bound molecule but wasn't counted as whole. A molecule that settles there is held more firmly, and may face higher barriers, than is given."]}}}, "inhibitor_on_the_clean_surfaces": {"Cu(111)": {"cell": "0.88 nm², 64 atoms before the gas, 4×4 k-points and 540 eV", "whole_molecule": {"held_by": "1 bond between its O and the face's Cu", "shortest_distances_Å": {"its O to the face's Cu": 2.12}, "bader_charge_of_the_bound_molecule_e": -0.05, "binding_energy_eV": {"r²SCAN+rVV10": -0.6, "rev-vdW-DF2": -0.4, "optB88-vdW": -0.45, "spread": "0.20 eV (33%)"}, "vibrations": "calculated", "desorption": {"log10_prefactor_per_second_at_250_C": 16.0, "log10_rate_constant_per_second": {"r²SCAN+rVV10": [9.8, 11.0, 11.8], "rev-vdW-DF2": [12.1, 12.8, "at once"], "optB88-vdW": [11.5, 12.4, 13.0], "spread": [2.3, 1.8, null]}}}, "fastest_reaction_by_r²SCAN+rVV10_at_250_C": {"equation": "HCOOH → O₂CH* + H*, by O–H scission", "doubts": ["Some of these results are doubtful; see the notes after them."], "sort": "scission of its O–H bond", "lengths_at_its_top_Å": {"O–H, parting": 1.49}, "bader_charge_of_the_gas's_atoms_at_its_end_e": -0.96, "reaction_energy_eV": {"r²SCAN+rVV10": -1.17, "rev-vdW-DF2": -0.73, "optB88-vdW": -0.78, "spread": "0.44 eV (38%)"}, "vibrations": "calculated", "log10_prefactor_per_second_at_250_C": 12.9, "notes_on_the_results": {"doubts": ["By r²SCAN+rVV10 at 250 °C its H could return within a second, so its rate holds only if that H is carried off."]}}, "other_reactions": [{"equation": "HCOOH → CHO₂* + H*, by C–H scission", "r²SCAN+rVV10": {"reaction_energy_eV": -0.38}}]}, "SiO₂": {"whole_molecule": {"held_by": "2 hydrogen bonds between its O and the face's H and 1 hydrogen bond between its H and the face's O", "shortest_distances_Å": {"its O to the face's H": 1.73, "its H to the face's O": 1.77}, "bader_charge_of_the_bound_molecule_e": 0.01, "binding_energy_eV": {"r²SCAN+rVV10": -0.91, "rev-vdW-DF2": -0.85, "optB88-vdW": -0.94, "HSE06-D3(BJ)": -0.9, "ωB97M-V": -0.86, "spread": "0.09 eV (10%)"}, "vibrations": "calculated", "desorption": {"log10_prefactor_per_second_at_250_C": 17.3, "log10_rate_constant_per_second": {"r²SCAN+rVV10": [7.7, 9.5, 10.8], "rev-vdW-DF2": [8.5, 10.2, 11.3], "optB88-vdW": [7.4, 9.3, 10.6], "HSE06-D3(BJ)": [7.8, 9.7, 10.9], "ωB97M-V": [8.3, 10.0, 11.2], "spread": [1.1, 0.9, 0.7]}}}, "fastest_reaction_by_r²SCAN+rVV10_at_250_C": {"equation": "OH* + HCOOH → O₂CH* + H₂O", "doubts": ["Some of these results are doubtful; see the notes after them."], "sort": "condensation of its O–H with the face's O–H group", "lengths_at_its_top_Å": {"O–H, parting": 2.95, "Si–O, parting": 2.04, "H–O, forming": 0.96, "Si–O, forming": 1.71}, "reaction_energy_with_the_by_product_in_the_gas_eV": {"r²SCAN+rVV10": 0.1, "rev-vdW-DF2": 0.12, "optB88-vdW": 0.08, "HSE06-D3(BJ)": 0.09, "ωB97M-V": 0.07, "spread": "0.05 eV (50%)"}, "the_same_with_the_product_settled_to_a_lower_form_which_the_rates_do_not_use_eV": {"r²SCAN+rVV10": -0.04, "rev-vdW-DF2": -0.03, "optB88-vdW": -0.08, "HSE06-D3(BJ)": -0.06, "ωB97M-V": -0.05, "spread": "0.05 eV"}, "desorption_barrier_of_the_by_product_eV": {"r²SCAN+rVV10": 0.57, "rev-vdW-DF2": 0.52, "optB88-vdW": 0.57, "HSE06-D3(BJ)": 0.54, "ωB97M-V": 0.49, "spread": "0.08 eV (14%)"}, "vibrations": "calculated and estimated", "log10_prefactor_per_second_at_250_C": 11.9, "notes_on_the_results": {"doubts": ["A stretch of its way has no located saddle, and a higher one may lie there.", "Its top has no imaginary vibration among the atoms that were moved, so it's very flat, or needs more of the face to move."]}}, "other_reactions": [{"equation": "HCOOH → O₂CH* + H*, by O–H scission, opening one of the face's Si–O bonds", "doubts": ["Some of these results are doubtful; see the notes after them."], "r²SCAN+rVV10": {"reaction_energy_eV": -1.07}, "notes_on_the_results": {"doubts": ["A path with a saddle 0.11 eV lower was passed over, for its poorer product or its other stages.", "Its reaction energy is that of a lower form of the product, to which no way was calculated."]}}]}}, "inhibitor_layers": {"Cu(111)": {"form": "a layer of CHO₂ from HCOOH, held by O–Cu bonds (HCOOH → CHO₂* + ½ H₂)", "molecules_in_the_cell": 10, "molecules_per_nm2": 6.7, "height_Å": 3.6, "bonds_to_the_face": {"O–Cu": {"for_each_molecule": 2.6, "mean_Å": 2.06}}, "share_of_the_face_hidden_from_above": 0.92, "widest_opening_from_above_Å": 0.9, "widest_opening_with_one_missing_Å": 3.0, "energy_of_adding_the_first_eV": {"r²SCAN+rVV10": -0.81, "rev-vdW-DF2": -0.52, "optB88-vdW": -0.62, "spread": "0.29 eV (36%)"}, "loss_by_heat": {"equation": "CHO₂* → H* + CO₂", "doubts": ["Some of these results are doubtful; see the notes after them."], "reaction_energy_with_the_by_product_in_the_gas_eV": {"r²SCAN+rVV10": 0.66, "rev-vdW-DF2": 0.36, "optB88-vdW": 0.49, "spread": "0.30 eV (45%)"}, "vibrations": "calculated", "log10_rate_per_molecule_per_second": {"r²SCAN+rVV10": [3.9, 5.8, 7.1], "rev-vdW-DF2": [5.1, 6.8, 7.9], "optB88-vdW": [4.6, 6.3, 7.5], "spread": [1.2, 1.0, 0.8]}, "notes_on_the_results": {"doubts": ["A stretch of its way has no located saddle, and a higher one may lie there."]}}, "loss_by_H₂O": {"equation": "CHO₂* + H₂O → HCOOH + OH*", "doubts": ["Some of these results are doubtful; see the notes after them."], "reaction_energy_with_the_by_product_in_the_gas_eV": {"r²SCAN+rVV10": 0.32, "rev-vdW-DF2": 0.16, "optB88-vdW": 0.21, "spread": "0.16 eV (50%)"}, "vibrations": "calculated", "log10_rate_per_molecule_per_second": {"r²SCAN+rVV10": [2.9, 3.4, 3.4], "rev-vdW-DF2": [3.9, 3.6, 3.3], "optB88-vdW": [3.9, 3.8, 3.5], "spread": [1.0, 0.4, 0.2]}, "notes_on_the_results": {"doubts": ["This is of H₂O's binding. The face has rearranged under the bound molecule, in that 4 of its Cu–O bonds parted. The binding includes that, and no barrier to it was searched for."]}}}, "SiO₂": {"form": "a layer of CHO₂ from HCOOH, held by O–Si bonds, in place of some of the face's OH (HCOOH + OH* → CHO₂* + H₂O)", "molecules_in_the_cell": 6, "molecules_per_nm2": 4.1, "height_Å": 1.2, "bonds_to_the_face": {"O–Si": {"for_each_molecule": 1.0, "mean_Å": 1.65}}, "share_of_the_face_hidden_from_above": 0.53, "widest_opening_from_above_Å": 4.7, "widest_opening_with_one_missing_Å": 4.8, "energy_of_adding_the_first_eV": {"r²SCAN+rVV10": -0.04, "rev-vdW-DF2": -0.04, "optB88-vdW": -0.08, "HSE06-D3(BJ)": -0.06, "ωB97M-V": -0.05, "spread": "0.04 eV"}, "notes_on_the_results": {"doubts": ["At 200 °C, with the inhibitor at 100 Pa and what it gives off at 0.1 Pa, this layer's free energy is about 0.8 eV a cell above that of a layer of 2 molecules, by r²SCAN+rVV10 and a lone molecule's thermal terms. So it would fill only with more of the inhibitor, or less of that gas."]}}}, "precursor_on_a_full_layer": {"Cu(111)": {"note": "These take the layer as given, though r²SCAN+rVV10 doesn't show it to stay at 150 or 250 or 350 °C.", "cell": "1.48 nm², with 148 atoms in the slab and its layer, 2×2 k-points and a cutoff of 540 eV", "not_searched": ["The clean face's reaction HfCp(NMe₂)₃ → Hf(NMe₂)₃* + C₅H₅* wasn't searched here."], "whole_molecule": {"held_by": "no bond or hydrogen bond, going by distances", "shortest_distances_Å": {"its Hf to an inhibitor's H": 3.07}, "height_of_its_Hf_above_the_undisturbed_layer's_highest_heavy_atom_Å": 3.8, "bader_charge_of_the_bound_molecule_e": 0.04, "binding_energy_eV": {"r²SCAN+rVV10": -0.95, "rev-vdW-DF2": -0.84, "optB88-vdW": -1.15, "spread": "0.31 eV (33%)"}, "vibrations": "estimated", "desorption": {"log10_prefactor_per_second_at_250_C": 19.1, "log10_rate_constant_per_second": {"r²SCAN+rVV10": [9.2, 11.1, 12.4], "rev-vdW-DF2": [10.4, 12.1, "at once"], "optB88-vdW": [6.7, 9.1, 10.7], "spread": [3.7, 3.0, null]}}}, "fastest_reaction_by_r²SCAN+rVV10_at_250_C": {"equation": "HfCp(NMe₂)₃ → C₁₁H₂₂HfN₃* + H*, by C–H scission", "doubts": ["Some of these results are doubtful; see the notes after them."], "sort": "scission of one of its C–H bonds", "lengths_at_its_top_Å": {"C–H, parting": 1.47}, "reaction_energy_eV": {"r²SCAN+rVV10": -0.94, "rev-vdW-DF2": -0.83, "optB88-vdW": -1.15, "spread": "0.32 eV (34%)"}, "vibrations": "estimated", "log10_prefactor_per_second_at_250_C": 11.7, "notes_on_the_results": {"doubts": ["By r²SCAN+rVV10 at 250 °C its H could return within a second, so its rate holds only if that H is carried off.", "Its saddle wasn't followed down to the reactants and the products.", "The search moved inhibitors by up to 2.9 Å across the face, and the energies include that. No barrier to those moves was calculated, so the layer may block more than this shows."]}}, "other_reactions": [{"equation": "[CHO₂]* + HfCp(NMe₂)₃ → NMe₂* + [CHO₂]Hf(C₅H₅)(NMe₂)₂*, where the inhibitor's group is in square brackets", "doubts": ["Some of these results are doubtful; see the notes after them."], "r²SCAN+rVV10": {"reaction_energy_eV": 0.09}, "notes_on_the_results": {"doubts": ["At 250 °C its product mostly falls back.", "Its saddle wasn't followed down to the reactants and the products.", "The search drew one of the face's own Cu atoms 2.0 Å up, and the energies include that. No barrier to that was calculated.", "The search drew one of the face's own Cu atoms 2.0 Å up in the products, and the energies include that. No barrier to that was calculated."]}}]}, "SiO₂": {"not_searched": ["The layer leaves no site for exchange of its NMe₂ with the face's O–H.", "The clean face's reaction O–H* + HfCp(NMe₂)₃ → O–Hf(NMe₂)₃* + CpH wasn't searched here."], "whole_molecule": {"held_by": "no bond or hydrogen bond, going by distances", "shortest_distances_Å": {"its Hf to an inhibitor's O": 3.73}, "height_of_its_Hf_above_the_undisturbed_layer's_highest_heavy_atom_Å": 2.2, "bader_charge_of_the_bound_molecule_e": 0.03, "binding_energy_eV": {"r²SCAN+rVV10": -0.67, "rev-vdW-DF2": -0.58, "optB88-vdW": -0.89, "HSE06-D3(BJ)": -0.69, "ωB97M-V": -0.72, "spread": "0.31 eV (46%)"}, "vibrations": "estimated", "desorption": {"log10_rate_constant_per_second": {"r²SCAN+rVV10": [12.5, "at once", "at once"], "rev-vdW-DF2": ["at once", "at once", "at once"], "optB88-vdW": [9.8, 11.6, 12.8], "HSE06-D3(BJ)": [12.2, "at once", "at once"], "ωB97M-V": [11.8, "at once", "at once"]}}}, "fastest_reaction_by_r²SCAN+rVV10_at_250_C": {"equation": "[CHO₂]* + HfCp(NMe₂)₃ → NMe₂* + [CHO₂]Hf(C₅H₅)(NMe₂)₂, where the inhibitor's group is in square brackets", "doubts": ["Some of these results are doubtful; see the notes after them."], "sort": "an attack at the O that anchors the inhibitor, with a ligand going to the face's Si", "lengths_at_its_top_Å": {"Hf–N, parting": 2.21, "O–Si, parting": 1.68, "Hf–O, forming": 2.7, "N–Si, forming": 2.81}, "reaction_energy_with_the_by_product_in_the_gas_eV": {"r²SCAN+rVV10": -0.83, "rev-vdW-DF2": -0.8, "optB88-vdW": -0.82, "HSE06-D3(BJ)": -0.79, "ωB97M-V": -0.85, "spread": "0.06 eV (7%)"}, "vibrations": "calculated and estimated", "log10_prefactor_per_second_at_250_C": 9.4, "notes_on_the_results": {"doubts": ["The surface without what leaves was built afresh from the undisturbed layer, which gave a lower form than the search's own. No path to that form was searched."]}}}}, "precursor_on_a_layer_with_one_molecule_missing": {"Cu(111)": {"note": "These take the layer as given, though r²SCAN+rVV10 doesn't show it to stay at 150 or 250 or 350 °C.", "cell": "1.48 nm², with 144 atoms in the slab and its layer, 2×2 k-points and a cutoff of 540 eV", "doubts": ["Some of these results are doubtful; see the notes after them."], "not_searched": ["The clean face's reaction HfCp(NMe₂)₃ → Hf(NMe₂)₃* + C₅H₅* wasn't searched here."], "whole_molecule": {"held_by": "bonding of its Hf to an inhibitor's O", "shortest_distances_Å": {"its Hf to an inhibitor's O": 2.35}, "height_of_its_Hf_above_the_undisturbed_layer's_highest_heavy_atom_Å": 2.7, "bader_charge_of_the_bound_molecule_e": 0.26, "binding_energy_eV": {"r²SCAN+rVV10": -0.97, "rev-vdW-DF2": -0.8, "optB88-vdW": -1.16, "spread": "0.36 eV (37%)"}, "vibrations": "estimated", "desorption": {"log10_prefactor_per_second_at_250_C": 20.4, "log10_rate_constant_per_second": {"r²SCAN+rVV10": [9.4, 11.6, 13.0], "rev-vdW-DF2": [11.4, "at once", "at once"], "optB88-vdW": [7.2, 9.7, 11.4], "spread": [4.2, null, null]}}}, "fastest_reaction_by_r²SCAN+rVV10_at_250_C": {"equation": "HfCp(NMe₂)₃ → C₁₁H₂₂HfN₃* + H*, by C–H scission", "doubts": ["Some of these results are doubtful; see the notes after them."], "sort": "scission of one of its C–H bonds", "lengths_at_its_top_Å": {"C–H, parting": 1.47}, "reaction_energy_eV": {"r²SCAN+rVV10": -1.08, "rev-vdW-DF2": -0.97, "optB88-vdW": -1.31, "spread": "0.34 eV (31%)"}, "vibrations": "estimated", "log10_prefactor_per_second_at_250_C": 12.6, "notes_on_the_results": {"doubts": ["By r²SCAN+rVV10 at 250 °C its H could return within a second, so its rate holds only if that H is carried off."]}}, "other_reactions": [{"equation": "HfCp(NMe₂)₃ → Hf(C₅H₅)(NMe₂)₂* + NMe₂*", "doubts": ["Some of these results are doubtful; see the notes after them."], "r²SCAN+rVV10": {"reaction_energy_eV": -1.59}, "notes_on_the_results": {"doubts": ["At 250 °C its product mostly falls back.", "The search moved inhibitors by up to 3.3 Å across the face, and the energies include that. No barrier to those moves was calculated, so the layer may block more than this shows."]}}, {"equation": "[CHO₂]* + HfCp(NMe₂)₃ → NMe₂* + [CHO₂]Hf(C₅H₅)(NMe₂)₂*, where the inhibitor's group is in square brackets", "doubts": ["Some of these results are doubtful; see the notes after them."], "r²SCAN+rVV10": {"reaction_energy_eV": -1.35}, "notes_on_the_results": {"doubts": ["At 250 °C its product mostly falls back.", "Its saddle wasn't followed down to the reactants and the products."]}}], "notes_on_the_results": {"doubts": ["The search moved inhibitors by up to 2.1 Å across the face, and the energies include that. No barrier to those moves was calculated, so the layer may block more than this shows."]}}, "SiO₂": {"not_searched": ["The clean face's reaction O–H* + HfCp(NMe₂)₃ → O–Hf(NMe₂)₃* + CpH wasn't searched here."], "whole_molecule": {"held_by": "no bond or hydrogen bond, going by distances", "shortest_distances_Å": {"its N to an inhibitor's H": 2.48}, "height_of_its_Hf_above_the_undisturbed_layer's_highest_heavy_atom_Å": 0.5, "bader_charge_of_the_bound_molecule_e": 0.07, "binding_energy_eV": {"r²SCAN+rVV10": -1.06, "rev-vdW-DF2": -0.9, "optB88-vdW": -1.29, "HSE06-D3(BJ)": -1.04, "ωB97M-V": -1.16, "spread": "0.39 eV (37%)"}, "vibrations": "estimated", "desorption": {"log10_prefactor_per_second_at_250_C": 19.1, "log10_rate_constant_per_second": {"r²SCAN+rVV10": [7.8, 10.0, 11.4], "rev-vdW-DF2": [9.7, 11.6, 12.8], "optB88-vdW": [5.1, 7.8, 9.6], "HSE06-D3(BJ)": [8.1, 10.2, 11.6], "ωB97M-V": [6.7, 9.1, 10.7], "spread": [4.6, 3.8, 3.2]}}}}}, "comparison": {"about": "These are calculated steps on ideal slabs, and no forecast of whether or where a film grows, even where the methods agree. A rule that we built on such steps called 22 of 50 published cases of selective deposition rightly (44%), where always saying “no selectivity” gets 25. What follows comes from the same states as the rates above. The precursor's uptake is how often an empty site gains it for at least a second. Where the bound molecule stays that long, every collision is assumed to count, less any that a calculated saddle before that state turns back. Otherwise it's the collisions times the chance of its likeliest reaction that leaves its central atom there. It has a range where a product can fall back or carry that atom off, or where the whole molecule, if it ignored its neighbours, would fill most sites but leaves within a second, as the further step that uses that state up takes a second or no time. Where r²SCAN+rVV10 has a by-product leave within that second, its calculated exit is the further step, and gives no range. By our own criterion the inhibitor stays where a lone molecule takes the layer's form within 100 s at 100 Pa, and then can't return to the gas within a second. A form that loses an H to a metal, or an acidic one to a bare metallic nitride's N or a metal's adsorbed O (whose hop to the metal is assumed), stays instead unless it's over 0.2 eV uphill in free energy, with that H adsorbed or gone as H₂ at 0.1 Pa, and always where we lack the H's energy. The layer is then taken to be complete, unless heat removes one of its molecules, or takes one over the top of a scission on a metal (other than a β hydrogen's), within a second, which may only thin it, and the precursor then has no rate. Nor has it where a form that wouldn't last crosses such a top, or loses one of two fragments other than H, sooner than it returns to the gas. Otherwise, where no form stays the surface is taken to be clean, though a few molecules may still break there, and where only another form does, whose layer wasn't calculated, the precursor has no rate. A layer is full by our own cut-off on what a further molecule gains, and a missing molecule's site is as it was before the inhibitor came. Further bonds, cross-links and reactions of a molecule's leftover ligands are left out, and only a few sorts of loss were searched. A form that has given off a by-product is assumed not to return, though on a hydroxylated oxide it might, by taking a neighbouring OH's proton.", "the_inhibitor's_fate": {"Cu(111)": {"r²SCAN+rVV10": ["thins or decomposes", "thins or decomposes", "thins or decomposes"], "rev-vdW-DF2": ["thins or decomposes", "thins or decomposes", "thins or decomposes"], "optB88-vdW": ["thins or decomposes", "thins or decomposes", "thins or decomposes"]}, "SiO₂": {"note": "These leave out its decomposition, which has no calculated rate.", "r²SCAN+rVV10": ["stays but may not fill its layer", "stays but may not fill its layer", "stays but may not fill its layer"], "rev-vdW-DF2": ["stays but may not fill its layer", "stays but may not fill its layer", "stays but may not fill its layer"], "optB88-vdW": ["stays but may not fill its layer", "stays but may not fill its layer", "stays but may not fill its layer"], "HSE06-D3(BJ)": ["stays but may not fill its layer", "stays but may not fill its layer", "stays but may not fill its layer"], "ωB97M-V": ["stays but may not fill its layer", "stays but may not fill its layer", "stays but may not fill its layer"]}}, "log10_of_the_precursor's_uptake_on_Cu(111)_over_that_on_SiO₂": {"without the inhibitor": {"r²SCAN+rVV10": [0.0, -0.1, -0.8], "rev-vdW-DF2": [-1.6, -2.5, -3.1], "optB88-vdW": [-0.1, -0.8, -1.6], "spread": [1.6, 2.4, 2.3]}}, "at_250_C": {"the inhibitor": "By r²SCAN+rVV10, on Cu(111) the inhibitor thins or decomposes, and on SiO₂ it stays but may not fill its layer. On Cu(111) the layer's form lasts only if the H that it loses is carried off. On Cu(111) heat removes a better-held molecule of the layer in very roughly 10^-6 s (CHO₂* → H* + CO₂, +0.7 eV). What that leaves can differ from the calculated gap. On Cu(111) H₂O removes a better-held molecule of the layer in about 10^-3 s (CHO₂* + H₂O → HCOOH + OH*, +0.3 eV). What that leaves can differ from the calculated gap. On SiO₂ the full layer's free energy is about 0.7 eV a cell above that of 2 of its 6 molecules, with its by-product at 0.1 Pa, so it may not fill. On SiO₂ no rate is given for the layer's loss by heat or H₂O.", "without the inhibitor": "By r²SCAN+rVV10, on Cu(111) the precursor is taken up by reacting (HfCp(NMe₂)₃ → C₁₁H₂₂HfN₃* + H*, by C–H scission), at about 10^4 s⁻¹. On Cu(111) that holds only if the H that it loses doesn't return, which is unlikely unless it reacts further, as the step is uphill in free energy even with that H gone as H₂. On SiO₂ the precursor is taken up by reacting (O–H* + HfCp(NMe₂)₃ → O–Hf(C₅H₅)(NMe₂)₂* + HNMe₂), at about 10^4 s⁻¹. Its calculated uptake is within tenfold on the two by r²SCAN+rVV10 and optB88-vdW, but at least tenfold faster on SiO₂ by rev-vdW-DF2. It's over 1 s⁻¹ on both by all 3 methods."}}, "run_times": {"about": "Measured hours of all the calculations that this pair draws on, most of which other records share. A card is a GPU.", "programs": ["dft", "dft", "PET-MAD-S 1.6.0", "dft-python", "simple-dftd3 1.7"], "r²SCAN+rVV10": {"core_hours": 1999.62, "card_hours": 0.39}, "rev-vdW-DF2": {"core_hours": 326.79}, "optB88-vdW": {"core_hours": 275.79}, "HSE06-D3(BJ)": {"core_hours": 54.0, "card_hours": 0.15}, "ωB97M-V": {"core_hours": 111.43, "card_hours": 0.28}, "searches, and other runs": {"core_hours": 1062.15, "card_hours": 0.36}}}